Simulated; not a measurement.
{"formula": "Sc3Fe8Zn", "space_group": "R3m", "property": "magnetic moments under pressure", "method": {"name": "r²SCAN, from cells of slightly less and more volume with the shape and atoms relaxed, at 0 K", "program": "dft", "known_error": "In our tests of r²SCAN on three strongly magnetic metals, the net moment's fall with pressure was within 12% of the measured one in two of them, but three times too small in YFe₂, and in 29 crystals whose d ln m/d ln V was 1 or more, another meta-GGA found no magnetic order in half, and typically differed by a factor of two in the rest."}, "notes": ["The remaining notes are on the crystal's structure and ground state.", "r²SCAN puts the magnetic metals Cr, Fe and Co too low in energy beside many of their compounds, so one that has been made can seem unstable, most of all where that element is among its competing phases.", "r²SCAN can give a metal moments that are too large, or that the real one lacks, and can choose the wrong order."], "structure": {"cell": {"a": 4.944, "c": 24.176}, "sites": [["Sc", "3a", 0, 0, 0], ["Sc", "3a", 0, 0, 0.1268], ["Sc", "3a", 0, 0, 0.505], ["Fe", "3a", 0, 0, 0.3152], ["Fe", "3a", 0, 0, 0.8144], ["Fe", "9b", 0.166, 0.834, 0.3973], ["Fe", "9b", 0.1663, 0.8337, 0.8987], ["Zn", "3a", 0, 0, 0.628]], "relaxed_in": "r²SCAN", "starting_structure": "a calculated one from the Alexandria database"}, "values": {"log_moment_slope_with_log_volume": 0.87, "hydrostatic_bulk_modulus_GPa": 120}, "ground_state": {"method": "r²SCAN", "program": "dft", "energy_above_hull_meV_per_atom": 58, "magnetic_order": "ferrimagnetic"}, "notes_on_the_results": {"notes": ["With 2% less and more volume (steps of 0.02 in ln V), and the shape and atoms relaxed, in the same magnetic order, the pressure changes by +2.51 and −2.31 GPa, which is a bulk modulus of 120 GPa. Each 1% of volume changes a by 0.34% and c by 0.32%.", "The integral of the spin density's size, which is 2.07 μB per atom, changes by −1.75% when squeezed and by +1.71% when stretched, so d ln m/d ln V is 0.87. The net moment changes by −0.175 and +0.165 μB per formula unit."]}, "run_times": {"this_property": ["r²SCAN relaxation in a fixed cell, 5 runs (12 atoms, 500 k-points, spin-polarised): from 22 s (1 step) to 70 s (3 steps) on 16 vCPUs (Intel Xeon), summing to 4.3 min."]}}